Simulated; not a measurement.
{"material": "amorphous Al₇₈Si₂₂ oxynitride with 7% N", "family": "silicate glasses and oxynitrides", "design": {"base": "Al", "second": "Si", "second_percent": 22, "third": null, "third_percent": 0, "fourth": null, "fourth_percent": 0, "nitrogen": 7}, "nominal_atomic_percent": {"Al": 30.52, "N": 4.26, "O": 56.61, "Si": 8.61}, "method": "One cell of this glass, which learned potentials quenched from the melt and DFT then relaxed. One cell's values scatter about the glass's. Springs kept the hot anions from pairing. So fast a quench leaves more disorder than a real glass has, and the composition may really crystallise or unmix. VASP then calculated the cells in r²SCAN+rVV10 at one k-point, without spin. A cell counts as relaxed if no force is over 0.15 eV/Å. A learned potential proposes how the ions follow a strain or a field, and directions in which it slides are pinned. That can leave one cell's modulus a fifth too high. The moduli are Voigt's averages, an upper bound. Neighbours are counted within 1.32 times the cation's usual distance to its three nearest anions, and their means are over the cations. The mean bond length averages each kind of bond's median. The formation energy is from the elements' crystals and molecules, whose runs had their own cutoff and k-meshes, with no correction. The electrons' responses are plain r²SCAN's. The spectrum is of independent electrons on a finer mesh, with the empty bands raised by HSE06's shift. Tauc's line is fitted where α is 30,000 to 200,000 per cm, and no gap is given where it ends well below the cells' lowest transitions. The index is at 633 nm, from ε∞ in a finite field, with that spectrum's dispersion.", "check_against_measurements": {"summary": "Against measurements on dense films and bulk glasses of oxides and oxynitrides, this method's mean error, and its root-mean-square error in a change, were: density 1% low and 5% (45 cases); Young's modulus 18% low and 21% (29 cases); index 1% high and 3% (34 cases); dielectric constant κ 3% low and 37% (76 cases); Tauc gap 13% low and 23% (31 cases, and 1 with no value). Over amorphous materials of all sorts, they were 1% high and 2% for 50 bond lengths, and 1% high and 13% for 53 coordination numbers. No formation energy or thermal conductivity was compared.", "properties": {"density": {"bar": "met", "least_change_taken_as_resolved": "12%"}, "Young's modulus": {"bar": "missed, with an error in a change of 21% (23% among films), against a bar of 11% and 64% for predicting no change", "least_change_taken_as_resolved": "26%"}, "refractive index": {"bar": "missed, with an error in a change of 4.1% among films, against a bar of 3.5% and 19% for predicting no change", "least_change_taken_as_resolved": "7%"}, "dielectric constant κ": {"bar": "missed, with an error in a change of 37% (45% among films), against a bar of 15% and 90% for predicting no change", "least_change_taken_as_resolved": "45%"}, "Tauc gap": {"bar": "missed, with an error in a change of 23%, against a bar of 9% and 39% for predicting no change", "least_change_taken_as_resolved": "26%"}, "mean bond length": {"bar": "missed, with an error in a change of 2.7% among films, against a bar of 2% and 22% for predicting no change", "least_change_taken_as_resolved": "4%"}, "mean coordination number": {"bar": "missed, with an error in a change of 13% (15% among films), against a bar of 10% and 69% for predicting no change", "least_change_taken_as_resolved": "17%"}}}, "atoms_in_the_cell": {"Al": 30, "N": 4, "O": 57, "Si": 9}, "density_g_per_cm3": 2.975, "youngs_modulus_gpa": 142.114, "mean_coordination": 4.436, "mean_bond_length_angstrom": 1.787, "formation_energy_ev_per_atom": -2.988, "bulk_modulus_gpa": 103.381, "shear_modulus_gpa": 55.911, "failures": [], "structure_from_the_learned_potential": {"cubic_cell_side_angstrom": 10.455, "positions_angstrom": {"Al": [[10.333, 5.665, 7.37], [5.361, 1.973, 1.099], [3.143, 3.433, 2.439], [0.779, 6.647, 2.397], [4.426, 9.859, 5.335], [2.133, 4.311, 5.558], [5.015, 5.509, 3.01], [0.498, 2.254, 7.442], [8.618, 1.518, 2.338], [4.936, 7.604, 9.951], [1.099, 3.889, 9.524], [9.267, 8.062, 6.2], [9.632, 3.971, 2.012], [6.82, 9.909, 0.428], [0.059, 9.645, 0.518], [2.35, 1.568, 0.082], [7.052, 5.534, 0.846], [4.018, 4.929, 0.16], [6.395, 7.703, 4.398], [1.297, 2.063, 3.341], [4.921, 5.043, 6.155], [3.547, 2.036, 6.844], [8.888, 4.154, 9.069], [7.084, 0.577, 4.958], [3.558, 9.681, 0.706], [4.652, 2.641, 4.543], [7.431, 1.209, 8.215], [6.986, 6.543, 7.486], [7.076, 3.76, 3.708], [6.486, 9.223, 7.699]], "N": [[0.956, 1.932, 9.28], [2.547, 3.244, 4.12], [10.071, 5.408, 3.022], [9.964, 3.707, 0.166]], "O": [[6.039, 7.671, 8.58], [6.846, 1.008, 1.314], [4.636, 3.255, 6.321], [6.347, 2.524, 8.234], [10.287, 8.188, 1.882], [5.5, 6.079, 0.286], [2.028, 2.295, 1.702], [3.261, 5.516, 6.072], [4.039, 1.082, 5.374], [1.334, 5.962, 0.889], [9.885, 9.4, 5.447], [10.135, 2.512, 2.881], [0.928, 0.572, 4.102], [6.86, 10.269, 9.135], [8.321, 9.204, 0.968], [10.08, 9.706, 9.173], [4.839, 7.18, 3.51], [0.43, 4.989, 5.725], [6.445, 2.118, 4.41], [6.13, 6.523, 5.832], [7.717, 7.833, 3.222], [6.068, 9.505, 4.7], [7.728, 8.188, 6.966], [1.114, 5.588, 8.791], [2.002, 2.89, 6.788], [8.625, 0.645, 3.993], [0.026, 7.574, 7.432], [5.409, 8.916, 0.689], [2.738, 3.755, 10.118], [7.168, 0.335, 6.713], [10.251, 3.84, 7.939], [8.738, 2.068, 9.023], [4.699, 2.571, 2.597], [4.058, 0.954, 0.469], [4.66, 9.419, 7.072], [8.388, 6.595, 0.899], [1.773, 10.315, 0.508], [3.153, 8.546, 1.937], [9.1, 6.612, 5.355], [3.728, 9.007, 9.455], [10.012, 1.424, 6.256], [3.753, 4.981, 1.919], [5.766, 5.057, 7.94], [8.375, 4.21, 4.783], [5.334, 4.428, 4.377], [1.218, 8.007, 9.751], [1.917, 9.411, 7.602], [8.575, 5.633, 7.981], [5.185, 3.466, 10.364], [6.636, 5.168, 2.501], [2.096, 6.816, 3.511], [7.953, 3.173, 2.199], [3.475, 0.967, 8.223], [9.669, 0.9, 0.881], [3.253, 8.92, 4.6], [7.371, 4.391, 9.916], [3.4, 6.449, 9.786]], "Si": [[9.584, 5.265, 4.619], [9.949, 2.009, 10.149], [8.607, 7.872, 1.867], [3.416, 9.819, 8.105], [6.082, 3.854, 9.018], [1.788, 6.532, 9.947], [3.261, 7.9, 3.39], [10.061, 0.431, 4.972], [0.66, 8.751, 8.405]]}}, "structure_relaxed_by_dft": {"cubic_cell_side_angstrom": 10.426, "positions_angstrom": {"Al": [[10.228, 5.673, 7.238], [5.372, 1.982, 1.088], [3.154, 3.409, 2.417], [0.786, 6.625, 2.376], [4.408, 9.824, 5.354], [2.166, 4.257, 5.541], [4.981, 5.502, 3.003], [0.481, 2.254, 7.392], [8.584, 1.514, 2.31], [4.913, 7.587, 9.916], [1.092, 3.892, 9.438], [9.237, 8.039, 6.169], [9.603, 3.975, 1.986], [6.802, 9.872, 0.445], [0.087, 9.627, 0.529], [2.375, 1.58, 0.018], [7.019, 5.53, 0.842], [3.983, 4.931, 0.14], [6.371, 7.682, 4.414], [1.306, 2.047, 3.291], [4.915, 5.028, 6.135], [3.553, 2.029, 6.863], [8.863, 4.172, 9.048], [7.063, 0.576, 4.94], [3.56, 9.672, 0.732], [4.619, 2.624, 4.53], [7.406, 1.204, 8.202], [6.956, 6.52, 7.475], [7.03, 3.744, 3.684], [6.477, 9.204, 7.679]], "N": [[0.95, 1.941, 9.221], [2.576, 3.189, 4.1], [10.002, 5.43, 3.005], [9.946, 3.71, 0.147]], "O": [[6.035, 7.658, 8.559], [6.847, 1.011, 1.31], [4.626, 3.247, 6.315], [6.289, 2.49, 8.239], [10.28, 8.169, 1.885], [5.468, 6.064, 0.269], [2.036, 2.3, 1.652], [3.256, 5.498, 6.04], [4.018, 1.071, 5.39], [1.317, 5.945, 0.861], [9.846, 9.313, 5.311], [10.116, 2.53, 2.87], [0.933, 0.527, 3.995], [6.858, 10.225, 9.123], [8.285, 9.198, 1.053], [10.026, 9.72, 9.166], [4.821, 7.17, 3.517], [0.471, 4.848, 5.652], [6.416, 2.11, 4.402], [6.119, 6.478, 5.815], [7.76, 7.77, 3.311], [6.037, 9.483, 4.683], [7.675, 8.166, 6.877], [1.073, 5.593, 8.71], [2.01, 2.873, 6.783], [8.596, 0.642, 3.955], [0.001, 7.609, 7.428], [5.393, 8.876, 0.706], [2.739, 3.751, 10.01], [7.162, 0.337, 6.694], [10.179, 3.837, 7.866], [8.699, 2.073, 8.997], [4.71, 2.565, 2.586], [4.076, 0.959, 0.468], [4.667, 9.423, 7.09], [8.34, 6.608, 0.9], [1.79, 10.3, 0.475], [3.148, 8.639, 2.042], [9.205, 6.454, 5.554], [3.712, 8.975, 9.455], [10.027, 1.363, 6.199], [3.73, 4.967, 1.904], [5.745, 5.04, 7.923], [8.337, 4.174, 4.766], [5.306, 4.408, 4.36], [1.189, 8.01, 9.735], [1.91, 9.419, 7.598], [8.517, 5.647, 8.003], [5.162, 3.465, 10.359], [6.601, 5.163, 2.491], [2.101, 6.774, 3.487], [7.928, 3.174, 2.18], [3.47, 0.984, 8.262], [9.66, 0.91, 0.884], [3.219, 8.83, 4.722], [7.344, 4.371, 9.905], [3.368, 6.449, 9.737]], "Si": [[9.588, 5.18, 4.605], [9.927, 2.007, 10.106], [8.597, 7.849, 1.912], [3.411, 9.803, 8.116], [6.055, 3.838, 9.005], [1.749, 6.521, 9.879], [3.243, 7.89, 3.445], [10.048, 0.392, 4.892], [0.637, 8.768, 8.393]]}}, "run_times": ["melt and quench on the learned potential PET-MAD-S 1.6 (with VASP's single points, to correct its pressure), 6 runs (97 to 102 atoms): 3,824 to 9,994 s each on 4 vCPUs (AMD EPYC, Intel Xeon).", "r²SCAN+rVV10 relaxation in VASP, 6 runs (97 to 102 atoms): 157 to 590 s each on 16 vCPUs (AMD EPYC, Intel Xeon).", "r²SCAN response to a field in VASP, 4 runs (97 to 102 atoms): 595 to 889 s each on 16 vCPUs (AMD EPYC, Intel Xeon).", "r²SCAN+rVV10 force constants in VASP, 4 runs (97 to 102 atoms): 311 to 530 s each on 16 vCPUs (AMD EPYC, Intel Xeon).", "r²SCAN+rVV10 elastic constants in VASP, 6 runs (97 to 102 atoms): 584 to 1,035 s each on 16 vCPUs (AMD EPYC).", "HSE06 levels in VASP, 4 runs (97 to 102 atoms): 117 to 137 s each on 16 vCPUs (AMD EPYC, Intel Xeon).", "r²SCAN optical spectrum in VASP, 4 runs (97 to 102 atoms): 285 to 444 s each on 16 vCPUs (AMD EPYC, Intel Xeon)."]}